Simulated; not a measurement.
{"material": "amorphous Si₇₇Mg₂₃ oxide", "nominal_atomic_percent": {"Mg": 8.3, "O": 63.9, "Si": 27.8}, "how_its_cells_were_made": "The learned potential PET-MAD-S 1.6 cooled 6 melts of about 101 atoms (starting temperature 3800 to 4500 K) at 83 to 99 K/ps, with its pressure corrected to DFT's, to 45% of their starting temperature, and then to 300 K in a few ps. VASP, in r²SCAN+rVV10 without spin, then relaxed each glass's atoms and volume at 0 K. Springs kept the hot anions from pairing. So fast a quench leaves more disorder than a real glass has, and the composition may really crystallise or unmix.", "cell": "Number 1 of 6. One cell's values scatter about the glass's.", "atoms_in_the_cell": {"Mg": 8, "O": 64, "Si": 28}, "structure": {"method": "A learned potential's quench, last relaxed in r²SCAN+rVV10 by our DFT code.", "cubic_cell_side_angstrom": 11.432, "positions_angstrom": {"Mg": [[5.01, 3.79, 8.49], [5.02, 9.73, 6.84], [5.85, 6.93, 9.49], [1.5, 4.37, 3.03], [2.92, 9.31, 3.78], [6.85, 11.21, 1.6], [0.3, 7.51, 4.71], [2.34, 1.4, 3.65]], "O": [[10.61, 11.19, 3.09], [2.45, 3.21, 4.5], [2.57, 0.92, 10.06], [7.22, 6.56, 5.93], [0.98, 0.26, 4.87], [6.12, 8.21, 7.95], [8.05, 11.09, 3.52], [11.24, 4.17, 1.36], [2.47, 0.97, 6.89], [3.7, 9.92, 10.85], [0.14, 5.68, 3.99], [0.1, 7.65, 9.21], [10.39, 9.97, 5.36], [3.12, 9.48, 6.01], [0.59, 8.64, 6.62], [8.79, 3.41, 0.63], [2.79, 5.64, 2.23], [1.57, 9.94, 9.28], [2.97, 8.38, 1.79], [9.42, 7.04, 4.43], [5.71, 0.85, 2.7], [9.47, 5.93, 0.43], [8.49, 4.35, 7.93], [7.64, 11.29, 6.12], [1.13, 2.72, 8.86], [7.36, 2.57, 6.21], [10.73, 1.68, 0.51], [3.36, 11.05, 3.19], [4.18, 1.15, 4.9], [7.75, 8.95, 5.13], [9.86, 9.23, 7.96], [2.14, 7.84, 10.84], [4.79, 7.46, 6.05], [5.53, 5.7, 7.95], [2.56, 7.85, 8.18], [2.21, 7.07, 5.64], [3.91, 7.44, 3.75], [5.63, 10.42, 4.69], [0.1, 11.24, 7.3], [1.62, 2.93, 11.38], [8.9, 1.66, 7.76], [8.16, 0.67, 0.52], [6.97, 7.2, 3.34], [9.63, 4.78, 5.6], [11.1, 4.6, 7.76], [0.93, 9.18, 3.84], [7.07, 6.05, 10.54], [4.93, 0.16, 7.31], [5.17, 7.0, 1.47], [9.04, 7.73, 10.01], [9.25, 4.86, 2.88], [7.73, 7.81, 0.89], [4.02, 5.1, 5.26], [1.2, 2.37, 2.42], [0.31, 2.35, 6.45], [1.59, 10.33, 0.4], [6.55, 2.81, 8.81], [4.21, 2.88, 6.69], [3.58, 3.41, 9.64], [2.07, 4.31, 6.88], [9.51, 1.25, 5.07], [6.12, 9.46, 2.06], [9.65, 6.69, 7.58], [9.19, 1.91, 2.59]], "Si": [[9.98, 7.78, 8.73], [9.65, 4.59, 1.31], [9.68, 5.1, 7.2], [2.35, 10.85, 10.42], [7.82, 7.41, 4.67], [9.34, 0.68, 3.56], [1.55, 8.3, 9.4], [0.47, 2.67, 1.03], [4.06, 1.2, 6.54], [0.8, 3.5, 7.51], [7.75, 2.9, 7.83], [6.49, 7.93, 1.93], [8.3, 6.81, 11.17], [8.38, 1.3, 6.25], [9.13, 1.83, 0.93], [0.95, 0.88, 6.43], [2.21, 8.37, 6.69], [3.16, 3.81, 5.79], [7.27, 10.44, 4.81], [3.74, 6.66, 5.15], [10.89, 9.82, 6.9], [3.71, 6.9, 2.18], [6.01, 6.89, 6.99], [9.98, 5.47, 4.18], [2.32, 2.56, 9.97], [2.65, 9.06, 0.39], [4.8, 0.15, 3.74], [0.05, 10.47, 4.23]]}}, "density": {"method": "The volume that VASP's r²SCAN+rVV10 gave after the learned potential's quench.", "known_error": "It was 4% from the measured density (root mean square) in 45 oxide glasses and dense films.", "g_per_cm3": 2.23}, "thermal_conductivity": {"method": "Calculated by the harmonic theory of Allen and Feldman, in r²SCAN+rVV10 without spin, by our plane-wave PAW DFT code. That relaxed the cell's atoms again at its volume, to 0.003 eV/Å, and found its force constants by perturbation theory, at 500 eV and Γ. They were interpolated to 4×4×4 wavevectors, with the long-ranged forces of the Born charges. A mode's diffusivity sums its couplings to the others by the heat flux, and we gave that sum's delta function a Gaussian's standard deviation of 1.5 meV, which is four spacings of the lower half of the modes. The modes have Bose–Einstein statistics, and the structure is frozen at every temperature. Anharmonicity, the long free paths of sound waves, any electrons' heat and a film's interfaces are left out.", "known_error": "It usually reads low, and it failed its check on films. For about 55 bulk oxide glasses at room temperature, it gave a median 0.8 of the measured value, and 0.65 to 1.1 for eight in ten. About a quarter of those were measured as diffusivities, which we multiplied by our own heat capacities. For 19 oxide and nitride films the median was 0.8 too, but that range was 0.5 to 1.6, and it predicted the changes between one laboratory's films no better than assuming none. In–Zn and In–Ga–Zn oxides read 0.45 to 0.75, and no oxide of Hf or Zr could be checked. Other temperatures are nearly unchecked, and the cold values can be much lower still, as Si₃N₄'s was at 100 K.", "at_300_k_w_per_m_k": 0.707, "along_x_y_and_z_at_300_k_w_per_m_k": [0.661, 0.829, 0.632], "by_temperature_w_per_m_k": {"100 K": 0.345, "150 K": 0.483, "200 K": 0.581, "250 K": 0.653, "300 K": 0.707, "400 K": 0.782, "500 K": 0.829, "600 K": 0.86}}, "dielectric_response": {"method": "Perturbation theory in r²SCAN+rVV10 by our DFT code, on a shifted 2×2×2 mesh, with the ions' part from the harmonic modes at Γ. One soft mode can dominate that part in a cell.", "known_error": "These weren't themselves checked against measurements. In 356 oxide cells both constants were a median 2% above those of a method in VASP, whose static constant erred by about 25% against measured oxides. That one was 1.6 to 1.8 times too high for five of nine films with much La or Zr, and only 0.4 to 0.6 of the four highest measured constants, those of Nb₂O₅, SrTa₂O₆, LaLuO₃ and a bismuth borate.", "electronic_dielectric_constant": 2.18, "static_dielectric_constant": 4.43, "mean_born_charges_e": {"Mg": 1.97, "O": -1.56, "Si": 3.01}}, "run_times": ["r²SCAN+rVV10 relaxation, perturbation theory with a field and Allen–Feldman sums in our DFT code (100 atoms): 467 s on 16 vCPUs (AMD EPYC)."]}